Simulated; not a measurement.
{"formula": "RhPt5", "space_group": "C2/m", "property": "magnetocrystalline anisotropy and orbital moments", "method": {"name": "r²SCAN with spin–orbit coupling, in the projected form, by second variation, summed by tetrahedra, without the spins' canting", "program": "dft", "known_error": "On 20 ferromagnetic metals in our tests, given their measured structures and orders, it had the measured easy direction for 16 and the anisotropy constant within a factor of two for 10, but another order can reverse its sign. r²SCAN has no unique form for spins that can tilt. On 60 random magnets with small cells, in the DFT code but with smearing, older PAW data and coarser k-meshes, the spin–orbit part in its multicollinear form, which we trust less, differed from the projected form's by a median of 21%, and had the other sign for 6."}, "notes": ["The anisotropy field is 2K/M, the magnetic hardness is √(K/μ₀M²), and the bound on the energy product is for a coercivity as large as that field.", "With so heavy an element, second variation can be a third off a self-consistent result.", "The anisotropy is for 0 K, and includes the dipolar energy. We haven't tested the orbital moments against measurements.", "An element's sites are numbered as they come in the structure.", "The remaining notes are on the crystal's structure and ground state.", "The magnetic orders were compared without spin–orbit coupling, which is strong on Rh, and can change which is lowest.", "r²SCAN can give a metal moments that are too large, or that the real one lacks, and can choose the wrong order."], "values": {"anisotropy_constant_MJ_per_m3": 3.4, "anisotropy_energy_meV_per_magnetic_atom": 1.9, "easy_axis": "[0.13 0 1]", "hard_axis": "[1 0 −0.13]", "direction_is_clear_of_the_k_point_error": true, "anisotropy_field_T": 22, "magnetic_hardness_parameter": 5.21, "bound_on_the_energy_product_kJ_per_m3": 31, "spin_magnetisation_T": 0.4, "orbital_moments_μB": {"spins along [0.13 0 1]": {"Rh": 0.038, "Pt1": 0.087, "Pt2": 0.076, "Pt3": 0.088}, "spins along b": {"Rh": -0.002, "Pt1": 0.109, "Pt2": 0.081, "Pt3": 0.086}}}, "structure": {"cell": {"a": 12.139, "b": 2.771, "c": 5.542, "beta": 103.21}, "sites": [["Rh", "2a", 0, 0, 0], ["Pt", "2c", 0, 0, 0.5], ["Pt", "4i", 0.3356, 0, 0.6698], ["Pt", "4i", 0.3349, 0, 0.1658]], "relaxed_in": "r²SCAN", "starting_structure": "a calculated one from the Alexandria database"}, "ground_state": {"method": "r²SCAN", "program": "dft", "energy_above_hull_meV_per_atom": 7, "magnetic_order": "ferromagnetic"}, "notes_on_the_results": {"notes": ["Spin–orbit coupling is added to the collinear state by second variation. In r²SCAN the spin moments within atomic spheres are Rh 1.11, Pt1 0.43, Pt2 0.40, Pt3 0.43 μB. The magnetic atoms are taken to be those of Rh.", "The easiest direction is [0.13 0 1]. Spins along b cost 1.92 meV per magnetic atom more, and along [1 0 −0.13], the hardest, 2.46. The barrier between the first two is K = 3.40 MJ/m³, to within about 0.32 from the k-points and how they are summed.", "In meV per magnetic atom, the energy along b less that along [0.13 0 1] is made of +1.67 from spin–orbit coupling in second variation with smearing, +0.26 from removing the smearing and +0.00 from the dipolar fields between the atoms (without a sample's shape). Half the change in each element's spin–orbit energy is Rh −0.40, Pt +1.65. That splits what two elements cause together equally between them, and would add up to the first part if second order were exact.", "Orbital moments are means over a site's atoms, projected on orthogonalised (Löwdin) atomic orbitals, in second variation, and positive where parallel to the atom's spin.", "The dipolar part is summed over the spin density of the run without spin–orbit coupling. It leaves out each atom's field on itself, taking an atom to be all the points that lie nearest to it.", "In its projected form, r²SCAN sees the spin density only along the direction that is being tested, so a tilt of the spins away from that direction has no exchange field. Symmetry lets the spins cant when they lie along some of these directions. The projected form leaves out the energy of that canting, which can exceed the whole anisotropy, and reverse its sign.", "By the DFT code's own check, second variation's spin–orbit part may be off even in sign, through terms of higher order in the coupling or too coarse a k-mesh.", "The finest k-mesh has 12,150 points. The directions' energies are summed on it by tetrahedra, which have no smearing but converge more slowly with the k-mesh. The density, the spin and orbital moments and the elements' shares have a Gaussian smearing of 0.1 eV. The PAW data and the cutoff, of 627 eV, are the defaults of the DFT code."]}, "run_times": {"this_property": ["r²SCAN single point (6 atoms, 450 k-points, spin-polarised): 47 s on 4 vCPUs (Intel Xeon).", "NumPy and SciPy, dipolar sum over the spin density: 3 s on 4 vCPUs (Intel Xeon).", "r²SCAN single point with force-theorem magnetic anisotropy, continued from the converged state, 2 runs (6 atoms, 450 k-points, spin-polarised): 8.4 min (3,600-point k-mesh for the non-self-consistent bands) and 21 min (12,150-point k-mesh for the non-self-consistent bands) on 4 vCPUs (Intel Xeon).", "Together these used 2.0 vCPU-hours."]}}